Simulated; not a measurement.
{"material": "C2/m CuAl(001) on Cmcm BaPd(010)", "family": "joints between two conductors", "design": {"substrate": "BaPd", "film": "CuAl", "fit": 1}, "method": "One abrupt interface between two stoichiometric slabs in vacuum, at 0 K, with the film strained to the substrate. Indices are on the axes of each space group's standard setting. Each crystal was relaxed beforehand in r²SCAN+rVV10 in VASP. The learned potential PET-MAD ranked its faces and endings, and with D3 chose the arrangement, and but for magnetic metals and some other magnets set the film's thinning and inner displacements and each slab's far face, which DFT holds as they are. r²SCAN+rVV10 in our DFT code (PAW, 480 eV, dipole correction) relaxed up to 6 Å on each side of the interface, and the same atoms of each slab alone, for up to three pairs of endings. The values are those of the pair with the highest work of separation less the cost of its two cuts, which is the potential's less what the bare slabs gain in DFT.", "check_against_measurements": {"summary": "The works were compared with published values for 30 pairs. The 6 pairs of solid elements, whose values rest on estimated surface energies, were 0.27 J/m² off (root mean square), but the 24 of a metal on a carbide, nitride or boride, mostly measured as liquid drops and then raised by 28% (the median by which the solid metals' calculated surface energies exceed their liquids' measured surface tensions), were 1.3 J/m² too high on average, and their differences hardly beat predicting none (1.15 against 1.26 J/m²). The work functions of 41 faces, nearly all of elements, were 0.31 eV off, and 0.11 eV too low on average. Works between other compounds, and the distance, are unchecked. About a fifth of the library was added after this comparison: most of its magnets, ordered alloys and semimetals, every crystal of over 24 atoms, and those with Pr, Nd or a noble gas.", "properties": {"work of separation": {"bar": "missed, with an error in a change of 1.18 J/m², against a bar of 0.45 and 1.44 for predicting no change", "least_change_taken_as_resolved": "1.45 J/m²"}, "contact potential": {"bar": "missed, with an error in a change of 0.41 eV, against a bar of 0.30 and 0.82 for predicting no change", "least_change_taken_as_resolved": "0.45 eV"}}}, "warnings": ["Nothing tests how far the two crystals would react in time, or whether this interface could be grown. Other faces, endings or oxygen contents can give very different values."], "caution": "Some of these results are doubtful; see the notes after them.", "substrate": {"formula": "BaPd", "space_group": "Cmcm", "lattice_lengths_A": [4.395, 11.812, 4.611], "face": "(010)", "cells_in_the_ending": 1, "outer_planes_before_relaxing": "Ba, Pd at 0.8 Å, Pd at 2.5 Å", "on_the_relaxed_bare_face": "each element's outermost atom lies at a depth of 0.0 Å for Ba and 1.0 Å for Pd", "bare_work_function_eV": 2.14}, "film": {"formula": "CuAl", "space_group": "C2/m", "lattice_lengths_A": [11.932, 4.062, 6.834], "face": "(001)", "cells_in_the_ending": 1, "outer_planes_before_relaxing": "Cu₂, Al₂ at 1.4 Å, Al at 1.7 Å, Cu₂ at 3.0 Å", "on_the_relaxed_bare_face": "each element's outermost atom lies at a depth of 0.0 Å for Cu and 1.1 Å for Al", "note": "The lattice lengths are the unstrained crystal's, and the bare levels the strained film's.", "bare_work_function_eV": 4.46}, "fit": "5 cells of CuAl(001) on 6 of BaPd(010), with [1-10] along [10-1], in 121.6 Å² and 198 atoms; the film is strained by +2.1% and −1.8% in the plane and +0.0% along its normal", "values": {"work_of_separation_J_per_m2": 1.69, "shortest_distance_across_A": 2.53, "contact_potential_eV": 2.32}, "standard_errors": {}, "definitions": {"work_of_separation_J_per_m2": "The energy to part the interface into two relaxed slabs, with the film still strained.", "shortest_distance_across_A": "The shortest distance between an atom of the substrate and one of the film.", "contact_potential_eV": "The film's work function less the substrate's, on the bare faces that join."}, "search": ["the learned potential PET-MAD, with D3's dispersion, relaxed 30 placings of 3 pairs of endings, and has a work of separation of 1.91 J/m² for this one", "BaPd ends, before relaxing and in one cell of its face, in Ba, Pd at 0.8 Å, Pd at 2.5 Å", "CuAl ends, before relaxing and in one cell of its face, in Cu₂, Al₂ at 1.4 Å, Al at 1.7 Å, Cu₂ at 3.0 Å"], "other_endings": ["in the same DFT with CuAl ending in Cu₂, CuAl₂ at 1.3 Å, Cu₂ at 2.7 Å, which ranks 0.34 J/m² behind: contact potential +2.64 eV and work of separation 1.44 J/m², with a bare work function of 4.77 eV for CuAl and Cu–Pd nearest across (its joined cell's furthest atom, of Pd, moved 1.36 Å; less sure, for a rearranged joined cell and the start of a reaction or of mixing)", "in the same DFT with CuAl ending in CuAl₂, Cu₂ at 1.3 Å, Al₂ at 2.7 Å, which ranks 0.39 J/m² behind: contact potential +1.89 eV and work of separation 1.31 J/m², with a bare work function of 4.02 eV for CuAl and Al–Pd nearest across (its joined cell's furthest atom, of Pd, moved 1.37 Å; less sure, for a rearranged joined cell and the start of a reaction or of mixing)"], "bonding": "shortest distance across 2.53 Å (Cu–Pd, the film's atom first); contacts within 1.17 times their covalent radii and 0.7 Å of both atoms' shortest: Cu–Pd 8.2 per nm² at 2.53–2.91 Å, Cu–Ba 8.2 per nm² at 3.00–3.49 Å, Al–Ba 12.3 per nm² at 3.45–3.83 Å", "structure": {"cell_A": [[4.395, 4.611, 0.0], [-13.184, 13.833, 0.0], [0.0, 0.0, 40.32]], "symbols": "Ba Pd Pd Ba Ba Pd Pd Ba Ba Pd Pd Ba Ba Pd Pd Ba Ba Pd Pd Ba Ba Pd Pd Ba Ba Pd Pd Ba Ba Pd Pd Ba Ba Pd Pd Ba Ba Pd Pd Ba Ba Pd Pd Ba Ba Pd Pd Ba Al Cu Al Cu Cu Al Al Al Cu Cu Al Cu Al Cu Cu Al Al Al Cu Cu Al Cu Al Cu Cu Al Al Al Cu Cu Al Cu Al Cu Cu Al Al Al Cu Cu Al Cu Al Cu Cu Al Al Al Cu Cu Al Cu Al Cu Cu Al Al Al Cu Cu Al Cu Al Cu Cu Al Al Al Cu Cu Al Cu Al Cu Cu Al Al Al Cu Cu Al Cu Al Cu Cu Al Al Al Cu Cu Al Cu Al Cu Cu Al Al Al Cu Cu Al Cu Al Cu Cu Al Al Al Cu Cu Al Cu Al Cu Cu Al Al Al Cu Cu Al Cu Al Cu Cu Al Al Al Cu Cu Al Cu Al Cu Cu Al Al Al Cu Cu Al Cu Al Cu Cu Al Al Al Cu Cu", "substrate_atoms": 48, "positions_from_the_learned_potential_A": [[-6.59, 10.38, 7.01], [-8.79, 12.69, 7.99], [-8.79, 10.38, 9.49], [-6.59, 12.68, 10.33], [-8.62, 10.34, 12.94], [-6.64, 12.47, 14.14], [-5.97, 10.47, 15.9], [-4.18, 13.6, 16.27], [-6.59, 14.99, 7.01], [-8.79, 17.3, 7.99], [-8.79, 14.99, 9.49], [-10.99, 12.68, 10.33], [-8.5, 14.77, 12.63], [-10.87, 12.39, 13.44], [-6.73, 14.92, 15.27], [-9.44, 13.14, 16.24], [-2.2, 5.77, 7.01], [-4.4, 8.08, 7.99], [-4.39, 5.77, 9.49], [-2.2, 8.07, 10.33], [-4.4, 5.72, 13.14], [-2.29, 7.96, 13.87], [-2.89, 5.7, 15.91], [-0.2, 7.08, 16.34], [-2.2, 10.38, 7.01], [-4.4, 12.69, 7.99], [-4.39, 10.38, 9.49], [-6.59, 8.07, 10.33], [-4.4, 10.41, 13.14], [-6.54, 8.17, 13.82], [-4.45, 8.09, 15.63], [-2.17, 10.36, 16.37], [-10.99, 14.99, 7.01], [-0.0, 3.47, 7.99], [0.0, 1.16, 9.49], [2.19, 3.46, 10.33], [-0.28, 1.37, 12.65], [2.09, 3.75, 13.44], [-10.98, 14.98, 14.09], [-8.79, 17.27, 15.53], [2.2, 5.77, 7.01], [-0.0, 8.08, 7.99], [0.0, 5.77, 9.49], [-2.2, 3.46, 10.33], [-0.17, 5.81, 12.97], [-2.15, 3.69, 14.19], [2.34, 5.83, 15.29], [0.68, 2.97, 16.2], [2.82, 3.74, 33.31], [0.71, 4.94, 33.29], [0.37, 2.47, 33.15], [2.65, 5.97, 32.15], [-12.69, 14.06, 32.11], [0.6, 4.91, 30.8], [3.27, 4.0, 30.57], [-0.26, 2.14, 30.32], [1.6, 3.13, 29.1], [2.15, 5.73, 29.07], [-11.34, 14.79, 27.82], [-0.31, 2.13, 27.79], [3.68, 4.24, 27.76], [1.63, 3.14, 26.51], [2.19, 5.76, 26.45], [-0.36, 2.1, 25.2], [0.53, 4.88, 24.99], [3.19, 3.98, 24.77], [-12.54, 14.15, 23.52], [1.2, 2.94, 23.46], [-0.88, 1.84, 22.21], [3.13, 3.94, 22.19], [0.99, 5.13, 22.14], [-12.54, 14.17, 20.92], [1.17, 2.94, 20.9], [2.99, 3.91, 19.61], [-0.48, 2.17, 19.35], [0.44, 4.87, 19.16], [2.34, 5.76, 17.89], [-12.92, 14.02, 18.2], [1.07, 7.42, 33.31], [-1.05, 8.63, 33.29], [-1.39, 6.16, 33.15], [-3.5, 5.04, 32.15], [-1.26, 3.92, 32.11], [-1.16, 8.6, 30.8], [-2.88, 3.08, 30.57], [-2.01, 5.82, 30.32], [-0.16, 6.82, 29.1], [-4.01, 4.8, 29.07], [0.09, 4.64, 27.82], [-2.07, 5.82, 27.79], [-2.47, 3.31, 27.76], [-0.13, 6.83, 26.51], [-3.97, 4.84, 26.45], [-2.12, 5.79, 25.2], [-1.22, 8.57, 24.99], [1.43, 7.67, 24.77], [-1.12, 4.0, 23.52], [-0.56, 6.63, 23.46], [-2.64, 5.52, 22.22], [1.37, 7.63, 22.2], [-0.77, 8.82, 22.16], [-1.12, 4.05, 20.92], [-0.56, 6.63, 20.91], [1.28, 7.58, 19.63], [-2.12, 5.86, 19.32], [-1.32, 8.55, 19.25], [-3.91, 4.96, 18.11], [-1.68, 3.9, 17.9], [-5.09, 6.5, 33.31], [-7.2, 7.7, 33.29], [-3.15, 9.84, 33.15], [-5.26, 8.73, 32.15], [-3.02, 7.61, 32.11], [-7.31, 7.68, 30.8], [-4.64, 6.77, 30.57], [-3.77, 9.51, 30.32], [-1.91, 10.51, 29.1], [-5.76, 8.49, 29.07], [-1.67, 8.33, 27.82], [-3.82, 9.51, 27.79], [-4.23, 7.0, 27.76], [-1.89, 10.52, 26.51], [-5.72, 8.53, 26.45], [-3.87, 9.47, 25.2], [-2.98, 12.26, 24.99], [-4.73, 6.75, 24.77], [-2.87, 7.69, 23.52], [-2.32, 10.32, 23.46], [-4.4, 9.21, 22.23], [-4.78, 6.71, 22.22], [-6.93, 7.89, 22.14], [-2.86, 7.71, 20.97], [-2.3, 10.32, 20.91], [-4.85, 6.72, 19.65], [-3.89, 9.39, 19.38], [-3.01, 12.21, 19.23], [-5.61, 8.66, 17.89], [-3.3, 7.46, 17.87], [-6.84, 10.19, 33.31], [-8.96, 11.39, 33.29], [-4.91, 13.53, 33.15], [-7.02, 12.42, 32.15], [-4.78, 11.3, 32.11], [-9.07, 11.37, 30.8], [-6.4, 10.46, 30.57], [-5.53, 13.2, 30.32], [-8.07, 9.59, 29.1], [-7.52, 12.18, 29.07], [-3.43, 12.02, 27.82], [-5.58, 13.2, 27.79], [-5.98, 10.69, 27.76], [-8.04, 9.59, 26.51], [-7.48, 12.22, 26.45], [-5.63, 13.16, 25.2], [-9.14, 11.34, 24.99], [-6.48, 10.44, 24.77], [-4.63, 11.38, 23.52], [-8.47, 9.39, 23.46], [-6.15, 12.9, 22.2], [-6.54, 10.39, 22.22], [-8.68, 11.58, 22.14], [-4.63, 11.38, 20.91], [-8.46, 9.38, 20.92], [-6.59, 10.26, 19.66], [-5.66, 13.17, 19.35], [-9.14, 11.22, 19.16], [-7.19, 12.05, 17.93], [-4.93, 11.14, 18.13], [-8.6, 13.88, 33.31], [-10.72, 15.08, 33.29], [-11.06, 12.61, 33.15], [-8.78, 16.11, 32.15], [-6.53, 14.99, 32.11], [-10.83, 15.06, 30.8], [-8.16, 14.14, 30.57], [-11.68, 12.28, 30.32], [-9.82, 13.28, 29.1], [-9.28, 15.87, 29.07], [-9.58, 11.1, 27.82], [-7.34, 16.89, 27.79], [-7.74, 14.38, 27.76], [-9.8, 13.28, 26.51], [-9.24, 15.91, 26.45], [-7.39, 16.85, 25.2], [-10.89, 15.03, 24.99], [-8.24, 14.13, 24.77], [-6.39, 15.07, 23.52], [-10.23, 13.08, 23.46], [-7.9, 16.59, 22.18], [-8.29, 14.09, 22.19], [-10.44, 15.28, 22.13], [-6.37, 15.09, 20.89], [-10.2, 13.08, 20.9], [-8.33, 13.95, 19.6], [-11.64, 12.29, 19.23], [-10.98, 15.02, 19.21], [-9.1, 15.94, 18.21], [-6.8, 14.88, 17.89]], "relaxed_positions_A": [[-6.59, 10.38, 7.01], [-8.79, 12.69, 7.99], [-8.79, 10.38, 9.49], [-6.59, 12.68, 10.33], [-8.62, 10.34, 12.93], [-6.62, 12.47, 14.1], [-5.98, 10.44, 15.92], [-4.2, 13.61, 16.29], [-6.59, 14.99, 7.01], [-8.79, 17.3, 7.99], [-8.79, 14.99, 9.49], [-10.99, 12.68, 10.33], [-8.56, 14.78, 12.64], [-10.89, 12.4, 13.46], [-6.73, 14.91, 15.28], [-9.44, 13.15, 16.28], [-2.2, 5.77, 7.01], [-4.4, 8.08, 7.99], [-4.39, 5.77, 9.49], [-2.2, 8.07, 10.33], [-4.41, 5.72, 13.15], [-2.29, 7.94, 13.94], [-2.87, 5.68, 15.93], [-0.2, 7.08, 16.36], [-2.2, 10.38, 7.01], [-4.4, 12.69, 7.99], [-4.39, 10.38, 9.49], [-6.59, 8.07, 10.33], [-4.39, 10.39, 13.13], [-6.52, 8.17, 13.88], [-4.44, 8.06, 15.65], [-2.19, 10.36, 16.37], [-10.99, 14.99, 7.01], [-0.0, 3.47, 7.99], [0.0, 1.16, 9.49], [2.19, 3.46, 10.33], [-0.2, 1.36, 12.64], [2.15, 3.74, 13.46], [-10.96, 14.98, 14.2], [-8.75, 17.29, 15.57], [2.2, 5.77, 7.01], [-0.0, 8.08, 7.99], [0.0, 5.77, 9.49], [-2.2, 3.46, 10.33], [-0.16, 5.79, 12.95], [-2.17, 3.67, 14.12], [2.34, 5.84, 15.3], [0.67, 2.98, 16.21], [2.81, 3.74, 33.39], [0.69, 4.94, 33.37], [0.35, 2.47, 33.24], [2.63, 5.97, 32.23], [-12.7, 14.06, 32.19], [0.58, 4.91, 30.89], [3.25, 4.0, 30.65], [-0.27, 2.14, 30.4], [1.58, 3.13, 29.19], [2.13, 5.73, 29.15], [-11.36, 14.79, 27.9], [-0.33, 2.13, 27.87], [3.67, 4.24, 27.85], [1.61, 3.14, 26.59], [2.17, 5.76, 26.53], [-0.38, 2.1, 25.28], [0.52, 4.89, 25.07], [3.17, 3.98, 24.86], [-12.56, 14.15, 23.61], [1.18, 2.94, 23.54], [-0.87, 1.85, 22.28], [3.11, 3.94, 22.26], [0.96, 5.13, 22.21], [-12.56, 14.17, 20.97], [1.17, 2.94, 20.96], [2.96, 3.9, 19.63], [-0.47, 2.2, 19.39], [0.43, 4.88, 19.2], [2.35, 5.79, 17.93], [-12.94, 14.02, 18.25], [1.05, 7.43, 33.39], [-1.07, 8.63, 33.37], [-1.41, 6.16, 33.24], [-3.52, 5.04, 32.23], [-1.28, 3.92, 32.19], [-1.18, 8.6, 30.89], [-2.9, 3.08, 30.65], [-2.03, 5.83, 30.4], [-0.17, 6.82, 29.19], [-4.02, 4.81, 29.15], [0.07, 4.64, 27.9], [-2.08, 5.82, 27.87], [-2.49, 3.32, 27.85], [-0.15, 6.83, 26.59], [-3.98, 4.84, 26.53], [-2.13, 5.79, 25.28], [-1.24, 8.57, 25.07], [1.41, 7.67, 24.86], [-1.13, 4.01, 23.61], [-0.58, 6.63, 23.54], [-2.64, 5.53, 22.28], [1.36, 7.63, 22.26], [-0.79, 8.82, 22.23], [-1.14, 4.06, 21.0], [-0.55, 6.64, 20.96], [1.27, 7.6, 19.63], [-2.12, 5.87, 19.36], [-1.33, 8.55, 19.28], [-3.91, 4.97, 18.13], [-1.67, 3.93, 17.92], [-5.1, 6.5, 33.39], [-7.22, 7.71, 33.37], [-3.17, 9.85, 33.24], [-5.28, 8.73, 32.23], [-3.04, 7.61, 32.19], [-7.33, 7.68, 30.89], [-4.66, 6.77, 30.65], [-3.79, 9.51, 30.4], [-1.93, 10.51, 29.19], [-5.78, 8.5, 29.15], [-1.69, 8.33, 27.9], [-3.84, 9.51, 27.87], [-4.24, 7.0, 27.85], [-1.9, 10.52, 26.59], [-5.74, 8.53, 26.53], [-3.89, 9.48, 25.28], [-3.0, 12.26, 25.07], [-4.74, 6.75, 24.86], [-2.89, 7.69, 23.61], [-2.33, 10.32, 23.54], [-4.39, 9.22, 22.29], [-4.8, 6.71, 22.28], [-6.96, 7.88, 22.22], [-2.87, 7.72, 21.03], [-2.31, 10.32, 20.96], [-4.86, 6.71, 19.66], [-3.88, 9.41, 19.41], [-3.02, 12.2, 19.27], [-5.58, 8.65, 17.92], [-3.29, 7.47, 17.88], [-6.86, 10.19, 33.39], [-8.98, 11.39, 33.37], [-4.92, 13.53, 33.24], [-7.04, 12.42, 32.23], [-4.79, 11.3, 32.19], [-9.09, 11.37, 30.89], [-6.42, 10.46, 30.65], [-5.55, 13.2, 30.4], [-8.08, 9.59, 29.19], [-7.54, 12.18, 29.15], [-3.45, 12.02, 27.9], [-5.6, 13.2, 27.87], [-6.0, 10.69, 27.85], [-8.06, 9.6, 26.59], [-7.5, 12.22, 26.53], [-5.65, 13.17, 25.28], [-9.15, 11.34, 25.07], [-6.5, 10.44, 24.86], [-4.65, 11.38, 23.61], [-8.49, 9.4, 23.54], [-6.15, 12.91, 22.27], [-6.55, 10.39, 22.28], [-8.7, 11.57, 22.21], [-4.66, 11.39, 20.97], [-8.46, 9.38, 20.96], [-6.6, 10.25, 19.66], [-5.66, 13.18, 19.39], [-9.15, 11.21, 19.2], [-7.19, 12.05, 17.98], [-4.93, 11.14, 18.13], [-8.62, 13.88, 33.39], [-10.74, 15.08, 33.37], [-11.08, 12.61, 33.24], [-8.79, 16.11, 32.23], [-6.55, 14.99, 32.19], [-10.84, 15.06, 30.89], [-8.17, 14.15, 30.65], [-11.7, 12.28, 30.4], [-9.84, 13.28, 29.19], [-9.3, 15.87, 29.15], [-9.6, 11.1, 27.9], [-7.36, 16.89, 27.87], [-7.76, 14.38, 27.85], [-9.81, 13.29, 26.59], [-9.26, 15.91, 26.53], [-7.41, 16.85, 25.28], [-10.91, 15.03, 25.07], [-8.26, 14.13, 24.86], [-6.41, 15.07, 23.61], [-10.24, 13.08, 23.54], [-7.9, 16.6, 22.24], [-8.3, 14.09, 22.26], [-10.47, 15.27, 22.21], [-6.39, 15.1, 20.96], [-10.2, 13.09, 20.96], [-8.34, 13.96, 19.62], [-11.63, 12.29, 19.28], [-10.98, 15.01, 19.24], [-9.09, 15.95, 18.26], [-6.81, 14.88, 17.9]], "largest_force_eV_per_A": 0.034}, "notes_on_the_results": {"warnings": ["The joined cell has rearranged, moving an atom of Ba in BaPd by 3.2 Å, and another search could end elsewhere.", "In the joined cell, through much of the slab of BaPd, some distances between neighbours have changed by about 0.4 Å beyond any strain, so it may no longer have the structure that is named."]}, "run_times": ["structure search with the learned potential PET-MAD and D3 (198 atoms): 458 s on 16 vCPUs (Intel Xeon).", "r²SCAN+rVV10 relaxation of a slab in our DFT code, 6 runs (150 to 198 atoms): 454 to 1,236 s each on 16 vCPUs (AMD EPYC).", "r²SCAN+rVV10 single point of a slab in our DFT code, 3 runs (198 atoms): 297 to 911 s each on 60 vCPUs (AMD EPYC, Intel Xeon).", "r²SCAN+rVV10 relaxation of a slab in our DFT code (48 atoms): 137 s on 16 vCPUs (AMD EPYC).", "r²SCAN+rVV10 single point of a slab in our DFT code (48 atoms): 176 s on 16 vCPUs (AMD EPYC).", "r²SCAN+rVV10 single point of a slab in our DFT code, 3 runs (150 atoms): 242 to 369 s each on 16 vCPUs (AMD EPYC)."]}